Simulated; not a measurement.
{"material": "amorphous Sb₁₂Ga₉Te₇₉", "family": "chalcogenide glasses", "design": {"Ge": 0, "As": 0, "Sb": 12, "Si": 0, "Ga": 9, "chalcogens": {"Te": 100}}, "nominal_atomic_percent": {"Sb": 12, "Ga": 9, "Te": 79.0}, "method": "One small cell of this glass, which a learned potential quenched from the melt. r²SCAN-D3 in the DFT code relaxed the atoms without spin, in a cell whose volume the potential had set, and HSE06 was run on the result. A gap lies between a cell's highest filled and lowest empty levels at Γ. The gap without tail states leaves about four orbitals per hundred atoms out of each band. The formation energy is from the elements' crystals, with no correction. The quench is many orders of magnitude faster than any real melt's, and the glass has no hydrogen or pores, so a deposited film may be denser or lighter. This composition may crystallise or unmix when it is really melted. In tests r²SCAN-D3 lowered the potential's resting cells by 20 to 75 meV/atom, so the potential's structures are approximate. No glass with Sb and without Ge was compared with measurements. In such selenides this potential has given Sb four Se at 2.72 Å, where measured Ge–Ga–Sb–Se glasses have three at 2.58 Å, so this network may be its artefact.", "check_against_measurements": "None of these values has been checked against measurements.", "atoms_in_the_cell": {"Ga": 7, "Sb": 9, "Te": 61}, "shows_crystalline_order": false, "formation_energy_ev_per_atom": -0.046, "r2scan_gap_ev": 0.604, "r2scan_gap_without_tail_states_ev": 0.98, "hse06_gap_ev": 0.861, "hse06_gap_without_tail_states_ev": 1.283, "relaxation": {"converged": true, "steps": 49, "energy_change_ev": -5.339, "largest_force_left_ev_per_angstrom": 0.03}, "structure_from_the_learned_potential": {"cubic_cell_side_angstrom": 13.895, "positions_angstrom": {"Ga": [[3.548, 4.142, 4.303], [4.107, 9.56, 8.695], [0.787, 4.979, 10.68], [2.171, 5.098, 0.549], [1.994, 1.712, 8.752], [7.096, 8.237, 8.774], [1.684, 13.675, 5.226]], "Sb": [[12.951, 13.147, 2.424], [10.553, 9.848, 6.907], [9.609, 13.545, 4.885], [5.065, 7.051, 2.202], [12.609, 8.028, 0.839], [1.31, 7.103, 4.572], [4.679, 12.845, 3.082], [6.981, 4.833, 6.276], [10.506, 13.332, 9.283]], "Te": [[10.01, 10.456, 9.605], [6.885, 10.734, 3.261], [2.768, 1.489, 12.971], [6.058, 6.803, 13.225], [2.292, 0.816, 2.909], [6.896, 10.798, 13.62], [11.275, 5.745, 4.696], [7.837, 4.702, 10.366], [8.524, 13.854, 11.45], [8.164, 0.872, 7.39], [11.811, 0.783, 13.643], [11.688, 2.576, 9.316], [3.694, 13.74, 9.508], [0.306, 1.328, 6.808], [8.958, 6.278, 0.272], [10.49, 11.798, 2.724], [2.285, 10.26, 10.435], [4.816, 9.24, 12.679], [0.232, 11.482, 4.597], [11.816, 1.755, 3.99], [3.518, 9.955, 6.167], [7.44, 0.791, 0.78], [4.933, 2.945, 12.148], [7.713, 11.4, 5.792], [5.154, 13.085, 13.837], [6.623, 1.225, 3.483], [4.045, 12.717, 6.117], [13.247, 8.353, 11.881], [1.287, 5.701, 8.198], [10.157, 12.397, 13.163], [13.015, 12.788, 10.723], [0.951, 4.333, 4.415], [4.847, 2.361, 5.803], [8.952, 7.286, 10.336], [0.201, 3.413, 0.602], [2.773, 10.545, 2.744], [3.412, 3.876, 8.158], [4.424, 4.212, 1.756], [12.273, 5.91, 11.17], [9.433, 3.335, 7.186], [0.54, 2.321, 10.941], [4.285, 6.581, 5.171], [2.218, 11.299, 0.123], [7.991, 7.053, 2.969], [9.908, 8.904, 0.153], [12.928, 8.382, 7.741], [11.794, 12.462, 6.533], [12.217, 8.24, 3.978], [9.992, 3.267, 11.458], [10.197, 2.162, 1.687], [0.446, 11.443, 8.708], [7.859, 7.646, 6.331], [7.88, 4.293, 3.655], [4.807, 7.084, 9.146], [11.461, 5.975, 7.46], [5.823, 1.619, 9.834], [6.398, 10.732, 9.155], [13.358, 11.042, 0.322], [2.733, 5.991, 12.062], [1.806, 7.418, 1.75], [11.931, 5.109, 1.151]]}}, "structure_relaxed_by_dft": {"cubic_cell_side_angstrom": 13.895, "positions_angstrom": {"Ga": [[3.344, 4.864, 4.512], [4.34, 9.751, 8.322], [0.351, 4.705, 10.868], [1.807, 5.559, 0.901], [2.323, 1.321, 9.199], [6.982, 7.86, 8.367], [1.47, 13.772, 5.424]], "Sb": [[13.022, 13.043, 2.37], [11.632, 8.341, 7.655], [9.534, 13.212, 4.764], [5.074, 7.585, 2.342], [12.785, 8.61, 0.905], [0.945, 7.745, 4.875], [4.157, 13.648, 3.064], [6.927, 4.656, 6.161], [10.155, 13.173, 9.037]], "Te": [[10.564, 9.465, 10.18], [6.181, 10.52, 3.459], [2.817, 2.18, 13.168], [5.73, 7.79, 12.449], [1.643, 1.22, 3.152], [6.873, 11.121, 0.597], [11.138, 5.629, 3.949], [7.7, 4.066, 10.308], [8.323, 13.574, 11.296], [7.813, 0.625, 6.97], [11.89, 0.767, 13.659], [11.45, 1.892, 9.294], [3.967, 13.343, 10.079], [0.35, 0.925, 7.532], [8.298, 6.827, 12.96], [10.564, 11.492, 2.516], [2.681, 10.862, 10.077], [6.572, 10.32, 11.636], [0.114, 11.517, 4.675], [11.79, 1.398, 4.083], [3.64, 10.291, 5.841], [7.412, 1.094, 0.747], [4.275, 4.13, 11.927], [8.178, 10.526, 5.292], [5.163, 13.412, 0.085], [7.329, 0.79, 3.576], [3.971, 13.132, 6.067], [13.57, 8.126, 12.063], [0.568, 4.957, 8.263], [10.697, 11.988, 13.367], [12.12, 11.974, 10.72], [0.773, 4.985, 4.702], [4.247, 2.735, 5.826], [8.881, 6.984, 9.986], [13.747, 3.862, 1.013], [2.878, 11.068, 2.628], [3.932, 3.366, 8.611], [4.115, 4.705, 1.9], [11.969, 5.818, 11.694], [9.124, 3.047, 6.918], [0.729, 2.049, 11.324], [4.521, 7.175, 5.147], [2.815, 11.036, 13.748], [7.817, 6.889, 2.636], [9.536, 9.062, 0.371], [0.564, 8.291, 8.23], [11.807, 11.797, 6.554], [12.049, 8.2, 4.34], [10.023, 3.047, 11.38], [10.455, 2.054, 1.746], [0.421, 11.287, 8.183], [8.55, 7.091, 6.393], [7.456, 4.224, 3.408], [4.486, 7.169, 8.662], [11.725, 5.457, 7.883], [6.516, 1.405, 10.181], [6.885, 10.518, 8.502], [13.836, 11.351, 13.74], [2.192, 6.214, 12.146], [1.512, 7.987, 1.883], [11.632, 5.625, 1.106]]}}, "run_times": ["a learned potential's quench at 0.5 K/ps in LAMMPS, 4 melts to a run, 4 runs (400 atoms): 5,370 to 6,737 s each on 4 vCPUs (AMD EPYC).", "a learned potential's quench of 6 small cells in LAMMPS (78 atoms): 255 s on 4 vCPUs (AMD EPYC).", "r²SCAN-D3 relaxation, 6 runs (77 to 82 atoms): 207 to 612 s each on 16 vCPUs (AMD EPYC, Intel Xeon).", "r²SCAN-D3 single point, 6 runs (77 to 82 atoms): 11 to 23 s each on 16 vCPUs (AMD EPYC).", "HSE06 single point, 6 runs (77 to 82 atoms): 30 to 58 s each on 16 vCPUs (AMD EPYC)."]}